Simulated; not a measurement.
{"step": "Ge–H + H₂O → Ge–OH + H₂", "site": "a dangling bond on Ge, backed by two Si and one Ge", "place": "1.4 Å into the Si₀.₅Ge₀.₅ from interface 1, relaxed Si₀.₅Ge₀.₅(001) under SiO₂", "stack": "SiO₂ on relaxed Si₀.₅Ge₀.₅(001)", "series": ["water at one passivated site (at H107, a dangling bond on Ge, backed by two Si and one Ge) in a stack of SiO₂ on relaxed Si₀.₅Ge₀.₅(001), by the passivant", "the step X–H + H₂O → X–OH + H₂ (X is the site's own atom), at the dangling bonds in a stack of SiO₂ on relaxed Si₀.₅Ge₀.₅(001)"], "model": "The clean cell has 212 atoms and is 11.1 × 11.1 Å in the plane. It repeats 18 Å of Si₀.₅Ge₀.₅ and 12 Å of amorphous SiO₂, with no vacuum. In the plane the Si₀.₅Ge₀.₅ has r²SCAN's lattice constant (a = 5.550 Å). The alloy is ordered, but its atoms that bond to the film's anions are all Si, and those that bear H are Ge. Its band edges are those of a 16-atom cell, which in r²SCAN lay within 0.06 eV (about 10% of the gap) of the mean of six random 64-atom ones. The film is one small, fully bonded network of about 2.2 g/cm³, which stands in for the glass. The channel's atoms with one, two and three bonds to O number 5, 2 and 1 at interface 1, and 4, 3 and 2 at interface 2. The cell is one of 48 networks that were annealed by switching bonds under a model of springs, with four H atoms on chosen sorts of site. The learned potential PET-MAD relaxed the lowest, and r²SCAN chose among eight for a low energy, a clean gap, a small field in the channel and a usual density. The cell was aged until 47 anneals and pushes with PET-MAD proposed nothing that r²SCAN put 0.01 eV lower. r²SCAN then relaxed its atoms and its period. A real interface has many local structures, and this is only one.", "method": "Plane-wave PAW DFT in our DFT code, with waves that fade out about a cutoff of 510 eV and end at 561, the one k-point (¼, ¼, ¼) and 0.01 eV of Gaussian smearing. A model of springs sketched routes for this step, with its possible partners and the sides from which they meet. A learned potential followed those, and proposed 2 routes. The meta-GGA r²SCAN took a single point at each one's top, and relaxed the ends of each, with all atoms free in a fixed lattice. It ran a climbing-image nudged elastic band of five inner images on 2 of them, and the one with about the lowest top is given, with a preference for the named bonds and for low ends. The screened hybrid HSE06 then relaxed that route's ends and band again. The values in the double range-separated hybrid HISS are single points on HSE06's structures. The values in r²SCAN+rVV10 and the GGA RPBE are single points on r²SCAN's structures. The periodic images of each stage's fitted dipole are removed by this study's own model of layered dielectrics. Every functional's start, top and end were solved with a search for lower electronic states. This is one step at one site of one model, and another mechanism can be lower. The energies have no vibrations, tunnelling or temperature.", "known_errors": "Against 10 measured activation energies of H₂'s reaction with dangling bonds and of the H's loss, with zero-point terms, HSE06 was 0.35 eV off on average (16% of their size). That missed our marks, but beat predicting no change between like cases. The others' mean misses were: HISS 0.36 eV (17%), r²SCAN 0.39 eV (18%). At the Si and Ge of a channel, its barriers counted from H₂ in the gas were on average 0.33 eV too low (21%), and its energies to free an H atom 0.48 eV too high (18%). Some of the measured barriers count from H₂ dissolved in the oxide, which could move that first error by 0.1 eV (6%) either way. Those are all in Si, SiGe, SiC or SiO₂, and no other material's, passivant's or step's energy was checked. In 162 cases drawn at random, a wider search from another seed found a top over 0.1 eV lower in r²SCAN for 11, by up to 1.05 eV (65% of its barrier). In 124 cases, VASP's r²SCAN barrier on the same structures differed by 0.01 eV on average (0.9%).", "conventions": "The reaction energy is the end's less the start's. Each is this route's own local minimum, with the reactants or the products side by side, and their lowest form can lie well under it. Atoms keep their numbers in the clean stack, but for added ones and the site's own H, which follow those, and z runs across the layers. Each near atom is given in one periodic image, so a bond may cross the cell's edge. An IAO charge is an atom's charge in our DFT code's intrinsic atomic orbitals.", "bonds_in_HSE06": {"broken": ["Ge100–H213", "O214–H216"], "formed": ["Ge100–O214", "H213–H216"]}, "barrier_eV": {"HSE06": 1.66, "HISS": 1.91, "r²SCAN": 1.53, "r²SCAN+rVV10": 1.51, "RPBE": 1.26}, "reverse_barrier_eV": {"HSE06": 1.16, "HISS": 1.37, "r²SCAN": 1.13, "r²SCAN+rVV10": 1.11, "RPBE": 0.87}, "reaction_energy_eV": {"HSE06": 0.5, "HISS": 0.54, "r²SCAN": 0.4, "r²SCAN+rVV10": 0.4, "RPBE": 0.39}, "eV over the neutral passivated site alone and H₂O in the gas": {"start": {"HSE06": 0.18, "HISS": 0.11, "r²SCAN": -0.05, "r²SCAN+rVV10": -0.27, "RPBE": 0.63}, "top": {"HSE06": 1.84, "HISS": 2.02, "r²SCAN": 1.48, "r²SCAN+rVV10": 1.24, "RPBE": 1.89}, "end": {"HSE06": 0.68, "HISS": 0.65, "r²SCAN": 0.35, "r²SCAN+rVV10": 0.13, "RPBE": 1.02}}, "agreement_of_the_functionals": {"spread_of_the_barrier": "0.65 eV, or 39% of HSE06's barrier", "all_give_the_reaction_energy_one_sign": true}, "paths": {"HSE06": {"distance_along_it_angstrom": [0.0, 2.41, 4.25, 5.89, 7.93, 10.05, 12.21], "uncorrected_energy_eV": [0.0, 0.16, 0.95, 0.98, 1.66, 0.89, 0.5], "lengths_angstrom": {"Ge100–H213": [1.53, 1.54, 2.19, 2.62, 2.77, 3.18, 3.89], "Ge100–O214": [3.16, 3.51, 3.38, 3.37, 1.99, 1.79, 1.79], "H213–H216": [1.98, 1.81, 0.77, 0.75, 0.74, 0.74, 0.74], "O214–H216": [0.96, 0.97, 2.16, 3.15, 3.03, 2.77, 3.06]}}, "r²SCAN": {"distance_along_it_angstrom": [0.0, 2.09, 3.95, 5.78, 7.74, 10.72, 11.93], "uncorrected_energy_eV": [0.0, 0.13, 0.86, 0.86, 1.53, 0.53, 0.4], "lengths_angstrom": {"Ge100–H213": [1.53, 1.54, 2.15, 2.63, 2.77, 3.47, 3.87], "Ge100–O214": [3.19, 3.52, 3.38, 3.38, 2.0, 1.8, 1.8], "H213–H216": [1.97, 1.81, 0.76, 0.75, 0.74, 0.74, 0.74], "O214–H216": [0.96, 0.97, 2.11, 3.14, 3.03, 2.89, 3.04]}}}, "hydrogen's_vibrations_in_r²SCAN": {"moving_atoms_with_all_others_held": ["H213", "H216"], "harmonic_modes_per_cm": {"start": [332, 601, 741, 1045, 2123, 3708], "top": [149, 322, 390, 409, 489, 4410], "end": [276, 293, 308, 417, 521, 4443]}, "note": "The top's unstable mode needs atoms that are held here, so it isn't among these, and the top's zero-point term keeps a mode too many.", "zero_point_energy_to_add_eV": {"barrier": {"H": -0.148, "D": -0.104}, "reverse_barrier": {"H": -0.006, "D": -0.004}, "reaction_energy": {"H": -0.142, "D": -0.1}}}, "rates": {"about": "Estimates as (kT/h) exp(−barrier/kT), with any zero-point term above, and with no entropy or tunnelling. They are for atoms that already lie as at that end, so the supply of a reactant isn't in them. A barrier under 0.15 eV has none, nor has a path with no top between its ends, or an end that is held or that lies over a dip. The isotope ratio is from the harmonic partition functions of the modes above. An error of 0.1 eV is a factor of 18 at 125 °C, and of 6 at 400 °C.", "forward at 125 °C": {"log10_per_second": {"HSE06": -6.2, "HISS": -9.4, "r²SCAN": -4.6, "r²SCAN+rVV10": -4.3, "RPBE": -1.2}, "spread_in_decades": 8.2, "rate_over_that_with_D_for_every_moving_H": 2.1}, "forward at 400 °C": {"log10_per_second": {"HSE06": 1.8, "HISS": 0.0, "r²SCAN": 2.8, "r²SCAN+rVV10": 2.9, "RPBE": 4.8}, "spread_in_decades": 4.8, "rate_over_that_with_D_for_every_moving_H": 1.3}, "reverse at 125 °C": {"log10_per_second": {"HSE06": -1.7, "HISS": -4.3, "r²SCAN": -1.3, "r²SCAN+rVV10": -1.1, "RPBE": 2.0}, "spread_in_decades": 6.3, "rate_over_that_with_D_for_every_moving_H": 1.0}, "reverse at 400 °C": {"log10_per_second": {"HSE06": 4.5, "HISS": 2.9, "r²SCAN": 4.7, "r²SCAN+rVV10": 4.9, "RPBE": 6.7}, "spread_in_decades": 3.8, "rate_over_that_with_D_for_every_moving_H": 1.0}}, "electrons_in_HSE06": {"gap of Si₀.₅Ge₀.₅, eV": 0.93, "start": {"iao_charges": {"H213": -0.06, "O214": -0.78, "H215": 0.38, "H216": 0.39, "Ge100": 0.03}}, "top": {"iao_charges": {"H213": -0.03, "O214": -0.75, "H215": 0.39, "H216": 0.04, "Ge100": 0.35}}, "end": {"iao_charges": {"H213": 0.01, "O214": -0.79, "H215": 0.39, "H216": -0.01, "Ge100": 0.41}}}, "ends_in_HSE06": {"start": [{"atom": "H213", "bonds_angstrom": {"Ge100": 1.528}}, {"atom": "O214", "bonds_angstrom": {"H216": 0.958, "H215": 0.965}, "bond_angles_degrees": [106.5]}, {"atom": "H215", "bonds_angstrom": {"O214": 0.965}}, {"atom": "H216", "bonds_angstrom": {"O214": 0.958}}, {"atom": "Ge100", "bonds_angstrom": {"H213": 1.528, "Si92": 2.356, "Si97": 2.415, "Ge93": 2.431}, "bond_angles_degrees": [100.3, 101.5, 110.0, 111.3, 112.0, 119.4]}], "end": [{"atom": "H213", "bonds_angstrom": {"H216": 0.741}}, {"atom": "O214", "bonds_angstrom": {"H215": 0.96, "Ge100": 1.793}, "bond_angles_degrees": [110.5]}, {"atom": "H215", "bonds_angstrom": {"O214": 0.96}}, {"atom": "H216", "bonds_angstrom": {"H213": 0.741}}, {"atom": "Ge100", "bonds_angstrom": {"O214": 1.793, "Si92": 2.367, "Si97": 2.443, "Ge93": 2.469}, "bond_angles_degrees": [99.0, 104.1, 105.0, 108.0, 118.8, 119.3]}]}, "near_atoms_in_HSE06_angstrom": {"start": {"H216": [1.44, -1.12, -0.65], "H213": [1.53, 0.82, -1.05], "O182": [-1.38, -1.59, -0.61], "H215": [1.17, -2.6, -1.0], "O195": [-0.61, 2.65, -0.75], "O203": [0.64, 0.48, 2.73], "O185": [1.49, -1.81, 1.79], "Si124": [1.94, -0.33, 2.25], "O214": [1.6, -1.79, -1.31], "O156": [2.7, 0.35, 0.98], "Ge100": [1.32, 1.11, -2.53], "Si99": [-1.6, -1.44, -2.26], "Si113": [-2.1, -2.54, 0.48], "O190": [-1.76, -2.08, 1.98], "Si117": [0.44, 3.41, 0.22], "Si97": [-0.42, 2.77, -2.41], "O165": [0.77, 2.81, 1.66], "Si132": [0.12, 2.01, 2.89], "O198": [-1.48, 2.17, 2.69], "Si92": [0.2, -0.67, -3.6], "O154": [-3.75, 0.64, -0.85], "O183": [1.86, 3.49, -0.55], "O189": [0.81, -4.3, -0.95], "O158": [-1.56, -4.05, 0.22], "Si123": [4.19, -0.1, 0.47], "O188": [0.55, -4.21, 1.71], "O178": [-3.64, 2.56, 0.95], "Si127": [-3.08, 2.19, 2.44], "O196": [-3.6, 0.69, 2.67], "Si133": [-0.11, -4.71, 0.33], "O201": [4.13, -0.66, -1.04], "Si103": [4.54, -1.87, -2.08], "Ge93": [3.31, 2.06, -3.57], "Ge95": [3.09, -3.35, -3.37], "Si98": [1.8, -4.99, -2.13]}, "top, those over 0.1 Å from the start": {"H216": [0.0, 0.0, 0.0], "H213": [0.67, 0.32, -0.09], "H215": [1.66, -1.44, -1.61], "O195": [-0.57, 2.62, -0.66], "O203": [0.7, 0.56, 2.71], "O185": [1.57, -1.72, 1.76], "Si124": [2.01, -0.25, 2.25], "O214": [2.33, -0.77, -1.78], "O156": [2.84, 0.48, 1.05], "Ge100": [1.45, 0.76, -2.71], "Si99": [-1.7, -1.48, -2.29], "Si97": [-0.35, 2.61, -2.31], "O165": [0.75, 2.97, 1.74], "Si92": [0.06, -0.79, -3.78], "O183": [1.91, 3.38, -0.53], "O189": [0.81, -4.12, -1.04], "Si123": [4.36, 0.07, 0.62], "O188": [0.52, -4.08, 1.63], "O178": [-3.5, 2.64, 0.95], "Si133": [-0.08, -4.6, 0.24], "O201": [4.55, -0.42, -0.89], "Si103": [4.31, -1.67, -1.96]}, "end, those over 0.1 Å from the start": {"H216": [-1.31, 0.29, 0.96], "H213": [-1.3, 0.8, 0.43], "O182": [-1.37, -1.68, -0.67], "H215": [0.64, -0.25, -0.71], "O195": [-0.67, 2.79, -0.79], "O185": [1.57, -1.73, 1.75], "Si124": [1.99, -0.26, 2.31], "O214": [1.17, 0.55, -0.82], "O156": [2.85, 0.5, 1.17], "Ge100": [1.2, 1.06, -2.54], "O198": [-1.48, 2.21, 2.78], "Si92": [0.14, -0.72, -3.68], "O183": [1.9, 3.36, -0.62], "O189": [0.85, -4.14, -0.99], "O188": [0.55, -4.08, 1.68], "Si133": [-0.02, -4.63, 0.28], "O201": [3.99, -0.74, -0.95], "Ge93": [3.27, 2.01, -3.47]}}, "other_routes_in_r²SCAN": ["Its top lies 0.16 eV over the given one's."], "run_times": ["r²SCAN relaxation in our DFT code (212 atoms): 49 s on 16 vCPUs (AMD EPYC).", "r²SCAN single point with a search for lower states in our DFT code (212 atoms): 142 s on 16 vCPUs (AMD EPYC).", "sketches of the reaction's routes from a model of springs: 6 s on 2 vCPUs (Intel Xeon).", "searches for saddles and their ends with a learned potential, and not DFT (215 atoms): 69 s on one shared H100.", "r²SCAN single point in our DFT code, 2 runs (215 atoms): 47 to 57 s each on 16 vCPUs (AMD EPYC, AMD EPYC 9755).", "r²SCAN relaxation of a reaction's end in our DFT code, 4 runs (215 atoms): 87 to 252 s each on 16 vCPUs (AMD EPYC, AMD EPYC 9755, Intel Xeon Platinum 8488C).", "r²SCAN elastic band in our DFT code, 2 runs (215 atoms): 57 to 72 s each on one H100.", "r²SCAN single point with a search for lower states in our DFT code, 3 runs (215 atoms): 12 s each on one H100.", "HSE06 relaxation in our DFT code (212 atoms): 384 s on 16 vCPUs (AMD EPYC).", "HSE06 single point with a search for lower states in our DFT code, 4 runs (212 to 215 atoms): 33 to 36 s each on one H100.", "HSE06 relaxation of a reaction's end in our DFT code, 2 runs (215 atoms): 17 s each on one H100.", "HSE06 elastic band in our DFT code (215 atoms): 138 s on one H100.", "HISS single point with a search for lower states in our DFT code, 3 runs (215 atoms): 47 to 49 s each on one H100.", "HISS single point with a search for lower states in our DFT code (212 atoms): 56 s on one H200.", "RPBE single point with a search for lower states in our DFT code, 3 runs (215 atoms): 10 s each on one H100.", "RPBE single point with a search for lower states in our DFT code (212 atoms): 116 s on 16 vCPUs (Intel Xeon).", "r²SCAN+rVV10 single point with a search for lower states in our DFT code, 3 runs (215 atoms): 11 s each on one H100.", "r²SCAN+rVV10 single point with a search for lower states in our DFT code (212 atoms): 106 s on 16 vCPUs (AMD EPYC).", "r²SCAN displacements of hydrogen in our DFT code, 3 runs (215 atoms): 448 to 502 s each on 16 vCPUs (AMD EPYC 9755)."]}